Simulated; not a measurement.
{"material": "amorphous Ge₃₅Sb₂₁S₃₁Te₁₃", "family": "selector and phase-change alloys", "design": {"base": "Ge", "second": "Sb", "second_percent": 21, "third": "Te", "third_percent": 13, "fourth": "S", "fourth_percent": 31}, "nominal_atomic_percent": {"Ge": 35.0, "S": 31.0, "Sb": 21.0, "Te": 13.0}, "method": "One cell of this glass, which learned potentials quenched from the melt and DFT then relaxed. One cell's values scatter about the glass's. The melts were cooled under a load, which was chosen to bring six trial glasses near their measured densities. So fast a quench leaves more disorder than a real glass has, and the composition may really crystallise or unmix. VASP then calculated the cells in r²SCAN+rVV10 at one k-point, without spin. A learned potential proposes how the ions follow a strain or a field, and directions in which it slides are pinned. That can leave one cell's modulus a fifth too high. The moduli are Voigt's averages, an upper bound. Neighbours are counted within 0.4 Å of the sum of their covalent radii but not across four-membered rings, and their means are over the atoms. The mean bond length averages each kind of bond's median. The formation energy is from the elements' crystals and molecules, with no correction. The electrons' responses are plain r²SCAN's. The spectrum is of independent electrons on a finer mesh, with the empty bands raised by HSE06's shift. Tauc's line is fitted where α is 100,000 to 400,000 per cm. The index is at 1550 nm, from that spectrum alone. The index leaves out the defects' absorption, below the Tauc gap or under 0.25 eV in r²SCAN. A nearly gapless cell's index can be a fifth from the others'.", "check_against_measurements": {"summary": "Against measurements on chalcogenide films and glasses, this method's mean error, and its root-mean-square error in a change, were: density 3% low and 4% (32 cases, and 1 with no value); Young's modulus 14% low and 20% (32 cases); index 7% high and 11% (18 cases); dielectric constant κ 4% high and 24% (8 cases, and 2 with no value); Tauc gap 22% low and 29% (27 cases). Over amorphous materials of all sorts, they were 1% high and 2% for 50 bond lengths, and 1% high and 13% for 53 coordination numbers. Between like materials the Tauc gap did no better than predicting no change. There were too few cases to judge dielectric constant κ. No formation energy or thermal conductivity was compared.", "properties": {"density": {"bar": "met", "least_change_taken_as_resolved": "10%"}, "Young's modulus": {"bar": "missed, with an error in a change of 20%, against a bar of 13% and 44% for predicting no change", "least_change_taken_as_resolved": "22%"}, "refractive index": {"bar": "missed, with an error in a change of 11%, against a bar of 3.5% and 22% for predicting no change", "least_change_taken_as_resolved": "13%"}, "mean bond length": {"bar": "missed, with an error in a change of 2.7% among films, against a bar of 2% and 22% for predicting no change", "least_change_taken_as_resolved": "4%"}, "mean coordination number": {"bar": "missed, with an error in a change of 13% (15% among films), against a bar of 10% and 69% for predicting no change", "least_change_taken_as_resolved": "17%"}}, "failed": {"Tauc gap, between like materials": "an error in a change of 29%, against a bar of 9% and 24% for predicting no change"}}, "atoms_in_the_cell": {"Ge": 36, "S": 32, "Sb": 22, "Te": 13}, "density_g_per_cm3": 4.649, "youngs_modulus_gpa": 28.756, "mean_coordination": 3.029, "mean_bond_length_angstrom": 2.548, "formation_energy_ev_per_atom": -0.056, "bulk_modulus_gpa": 19.178, "shear_modulus_gpa": 11.502, "failures": [], "structure_from_the_learned_potential": {"cubic_cell_side_angstrom": 14.205, "positions_angstrom": {"Ge": [[2.554, 2.117, 10.906], [2.161, 5.929, 10.873], [5.513, 8.391, 10.836], [2.726, 4.059, 12.396], [11.165, 13.452, 13.295], [10.268, 6.84, 7.909], [8.875, 8.85, 3.801], [12.349, 4.031, 6.352], [5.499, 3.57, 8.241], [10.876, 4.352, 4.317], [9.223, 12.095, 5.672], [6.012, 2.21, 5.071], [7.678, 5.469, 2.907], [8.659, 6.839, 11.42], [2.938, 1.088, 7.076], [7.221, 8.537, 13.782], [11.617, 13.692, 10.198], [1.62, 12.593, 4.928], [11.061, 13.17, 6.921], [0.215, 12.243, 2.845], [7.137, 9.703, 8.153], [4.864, 1.328, 11.061], [1.631, 4.622, 1.438], [13.699, 1.82, 6.334], [9.025, 4.23, 13.971], [12.259, 11.247, 8.061], [10.919, 11.039, 1.755], [9.231, 2.461, 3.906], [1.864, 2.699, 8.586], [2.576, 9.388, 8.06], [4.971, 13.145, 10.695], [11.948, 4.977, 2.132], [4.588, 12.611, 8.325], [12.423, 9.447, 4.882], [5.19, 10.084, 5.132], [1.829, 4.882, 7.213]], "S": [[9.084, 8.812, 12.402], [14.008, 1.819, 8.569], [6.762, 8.737, 6.038], [7.632, 3.086, 8.877], [10.084, 9.903, 5.591], [8.305, 6.864, 9.22], [1.974, 6.817, 1.789], [13.722, 10.411, 6.621], [6.517, 6.626, 12.266], [10.446, 12.241, 11.384], [10.631, 8.739, 2.061], [0.825, 4.249, 13.58], [14.182, 5.844, 10.442], [11.122, 3.57, 0.612], [5.189, 1.336, 7.343], [2.453, 13.301, 8.105], [4.732, 10.286, 8.642], [3.522, 3.54, 1.798], [12.465, 0.063, 5.57], [7.456, 3.237, 2.679], [13.425, 12.527, 9.493], [6.477, 4.326, 6.164], [7.732, 11.979, 7.401], [5.733, 10.039, 12.488], [3.006, 4.416, 5.332], [12.342, 11.478, 3.607], [10.037, 5.27, 12.057], [8.302, 0.593, 11.358], [8.597, 6.233, 1.059], [8.217, 1.538, 5.687], [5.629, 6.41, 3.16], [10.386, 0.321, 8.52]], "Sb": [[1.672, 1.183, 4.752], [5.641, 12.633, 5.846], [12.715, 10.994, 13.833], [14.101, 8.055, 9.27], [2.685, 11.999, 11.395], [7.847, 13.195, 3.617], [4.922, 10.372, 2.512], [6.771, 13.112, 0.046], [3.01, 12.142, 0.053], [4.096, 7.245, 0.649], [4.823, 4.469, 14.138], [7.133, 2.726, 11.209], [12.342, 8.096, 13.159], [0.353, 9.435, 11.876], [7.213, 12.072, 11.596], [4.797, 6.109, 5.554], [12.899, 7.591, 1.789], [0.985, 0.126, 11.791], [0.948, 10.387, 1.062], [1.808, 0.55, 0.316], [7.764, 10.847, 1.885], [8.942, 0.769, 13.882]], "Te": [[12.081, 1.376, 11.879], [3.854, 12.973, 3.337], [11.434, 9.022, 9.534], [14.078, 3.738, 3.024], [3.393, 6.651, 8.581], [2.939, 8.075, 12.168], [4.915, 1.142, 13.67], [10.122, 0.347, 2.602], [13.921, 6.176, 6.307], [9.152, 6.181, 5.023], [13.454, 0.025, 1.451], [11.05, 4.356, 8.573], [2.813, 9.028, 5.405]]}}, "structure_relaxed_by_dft": {"cubic_cell_side_angstrom": 14.178, "positions_angstrom": {"Ge": [[2.583, 2.15, 10.892], [2.07, 6.057, 10.985], [5.481, 8.401, 11.028], [2.619, 4.105, 12.402], [11.171, 13.337, 13.056], [10.268, 6.536, 7.962], [8.82, 8.732, 3.566], [12.352, 3.902, 6.385], [5.559, 3.533, 8.232], [10.815, 4.304, 4.422], [9.206, 12.009, 5.556], [5.964, 2.187, 5.028], [7.704, 5.461, 3.117], [8.644, 6.841, 11.372], [2.972, 1.054, 7.073], [7.358, 8.611, 13.762], [11.631, 13.707, 9.991], [1.5, 12.638, 4.953], [11.062, 13.104, 6.746], [0.126, 12.331, 2.826], [7.205, 9.629, 8.118], [4.905, 1.369, 11.047], [1.581, 4.601, 1.505], [13.725, 1.746, 6.314], [8.93, 4.301, 14.014], [12.23, 11.21, 7.916], [10.855, 11.055, 1.645], [9.189, 2.427, 3.954], [1.902, 2.692, 8.569], [2.568, 9.328, 8.087], [4.95, 13.136, 10.696], [11.828, 4.978, 2.19], [4.617, 12.509, 8.326], [12.337, 9.42, 4.757], [5.192, 10.046, 5.083], [1.834, 4.915, 7.29]], "S": [[8.96, 8.955, 12.051], [14.051, 1.723, 8.55], [6.781, 8.7, 5.99], [7.705, 2.973, 8.788], [10.012, 9.829, 5.445], [8.278, 6.664, 9.169], [1.913, 6.806, 1.849], [13.7, 10.324, 6.514], [6.577, 6.593, 12.333], [10.448, 12.19, 11.073], [10.581, 8.752, 1.849], [0.738, 4.21, 13.636], [14.082, 6.027, 10.49], [11.014, 3.546, 0.68], [5.212, 1.293, 7.331], [2.472, 13.198, 8.047], [4.751, 10.198, 8.695], [3.494, 3.536, 1.839], [12.673, 14.078, 5.507], [7.428, 3.217, 2.735], [13.453, 12.504, 9.304], [6.474, 4.3, 6.133], [7.83, 11.913, 7.412], [5.673, 10.06, 12.688], [2.962, 4.504, 5.381], [12.216, 11.504, 3.575], [10.085, 5.419, 12.193], [8.341, 0.474, 11.259], [8.593, 6.258, 1.256], [8.148, 1.467, 5.693], [5.62, 6.429, 3.262], [10.459, 0.401, 8.279]], "Sb": [[1.723, 1.236, 4.731], [5.724, 12.556, 5.877], [12.741, 11.02, 13.825], [14.049, 8.207, 9.237], [2.635, 11.956, 11.344], [7.764, 13.195, 3.541], [4.895, 10.412, 2.452], [6.739, 13.151, 0.15], [3.006, 12.146, 0.024], [4.045, 7.22, 0.746], [4.742, 4.446, 14.107], [7.255, 2.683, 11.14], [12.331, 8.164, 13.122], [0.272, 9.676, 11.81], [7.16, 12.102, 11.669], [4.828, 6.145, 5.618], [12.824, 7.541, 1.756], [0.985, 0.151, 11.652], [1.022, 10.407, 1.173], [1.718, 0.573, 0.241], [7.909, 10.845, 1.909], [8.988, 0.712, 13.774]], "Te": [[11.966, 1.431, 11.71], [3.835, 12.939, 3.427], [11.297, 9.01, 9.318], [13.977, 3.707, 3.077], [3.379, 6.603, 8.731], [2.943, 8.169, 12.311], [4.876, 1.171, 13.665], [10.112, 0.366, 2.617], [13.835, 6.137, 6.417], [9.257, 6.197, 5.284], [13.262, 14.172, 1.248], [11.173, 4.14, 8.711], [2.799, 8.999, 5.412]]}}, "run_times": ["melt and quench on a learned NEP in LAMMPS, and an anneal on PET-MAD-S 1.6, 6 runs (97 to 103 atoms): 897 to 1,245 s each on 4 vCPUs (AMD EPYC, Intel Xeon).", "r²SCAN+rVV10 relaxation in VASP, 6 runs (97 to 103 atoms): 397 to 1,556 s each on 16 vCPUs (AMD EPYC, Intel Xeon).", "r²SCAN response to a field in VASP, 3 runs (97 to 103 atoms): 1,747 to 2,396 s each on 16 vCPUs (Intel Xeon).", "r²SCAN+rVV10 force constants in VASP, 3 runs (97 to 103 atoms): 450 to 649 s each on 16 vCPUs (AMD EPYC, Intel Xeon).", "r²SCAN+rVV10 elastic constants in VASP, 6 runs (97 to 103 atoms): 661 to 1,104 s each on 16 vCPUs (AMD EPYC, Intel Xeon).", "HSE06 levels in VASP, 4 runs (97 to 103 atoms): 150 to 192 s each on 16 vCPUs (AMD EPYC, Intel Xeon).", "r²SCAN optical spectrum in VASP, 4 runs (97 to 103 atoms): 415 to 681 s each on 16 vCPUs (AMD EPYC, Intel Xeon).", "r²SCAN response to a field in VASP, with no result: 77 s on 16 vCPUs (AMD EPYC)."]}